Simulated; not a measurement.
{"formula": "AgVO2F2", "space_group": "P2_1/m", "property": "effective masses", "method": {"name": "r²SCAN without spin–orbit coupling or phonons, as the bare bands' conductivity masses, averaged over each edge's carriers at 300 K", "program": "The DFT code and BoltzTraP2 26.3.1"}, "notes": ["A carrier's mass is the harmonic mean over directions.", "The distance to the next band is the least at one k-point, among the states within 0.1 eV of the edge.", "Values are capped at 50 mₑ. A heavier mass is only rough, and the interpolation's noise can make it far too light.", "Coordinates of k are in the reciprocal axes of the conventional cell.", "The remaining notes are on the crystal's structure and ground state.", "r²SCAN puts Cu's and Ag's filled d levels too high, so such a compound's gap is typically 0.8 to 1.5 eV too narrow, and can close."], "caution": "Some of these results are doubtful; see the notes after them.", "values": {"electron_mass_mₑ": 2.5, "electron_masses_by_direction_mₑ": {"along b": 0.92, "along a": 8.5, "normal to the ab plane": "over 50"}, "electron_density_of_states_mass_mₑ": 4.8, "effective_density_of_conduction_states_at_300_K_per_cm3": 2.6e+20, "conduction_bottom_at": "zone-boundary point k = (0.5, 0, 0)", "distance_to_the_next_conduction_band_eV": 0.0, "hole_mass_mₑ": 7.3, "hole_masses_by_direction_mₑ": {"at 9° from the normal to the ab plane": 5.0, "along b": 8.0, "at 9° from a": 12}, "hole_density_of_states_mass_mₑ": 13, "effective_density_of_valence_states_at_300_K_per_cm3": 1.2e+21, "valence_top_at": "near k = (0, 0.27, 0.5)", "distance_to_the_next_valence_band_eV": 0.0}, "structure": {"cell": {"a": 6.589, "b": 3.515, "c": 7.101, "beta": 107.29}, "sites": [["Ag", "2e", 0.1159, 0.25, 0.2529], ["V", "2e", 0.3678, 0.25, 0.7978], ["O", "2e", 0.2068, 0.25, 0.5789], ["O", "2e", 0.5908, 0.25, 0.1302], ["F", "2e", 0.1432, 0.25, 0.9201], ["F", "2e", 0.6196, 0.25, 0.7355]], "relaxed_in": "r²SCAN", "starting_structure": "a calculated one from the Open Quantum Materials Database"}, "ground_state": {"method": "r²SCAN", "program": "dft", "energy_above_hull_meV_per_atom": 9, "magnetic_order": "none"}, "notes_on_the_results": {"notes": ["Electrons, whose edge lies at the zone-boundary point k = (0.5, 0, 0): 0.92 mₑ along b, 8.50 along a and 59 normal to the ab plane, with a harmonic mean of 2.46. Their density-of-states mass, with all bands and valleys, is 4.76 mₑ. At the edge's own wavevector, the next band lies 0.08 eV higher. Among the states within 0.1 eV of the edge, that vertical distance falls to zero.", "The gap of these bands, 1.31 eV, is well under HSE06's with spin–orbit coupling, 2.51, so their edges may be other states than the real ones, or have other shapes."], "on_the_method": {"known_error": "We have no test on bands as narrow as its holes', whose masses depend strongly on the functional, and whose real carriers often hop as small polarons."}}, "run_times": {"this_property": ["r²SCAN single point with band energies, 2 runs (12 atoms, 60 k-points): 5 s (bands at 1 k-point) and 21 s (bands at 99 k-points) on 4 vCPUs (AMD EPYC).", "r²SCAN single point with band energies, 4 runs (12 atoms, 60 k-points): from 9 s (bands at 320 k-points) to 12 s (bands at 265 k-points) on 16 vCPUs (AMD EPYC), summing to 43 s.", "BoltzTraP2, band interpolation and Boltzmann transport (12 atoms, 6 bands, 617 irreducible k-points): 14 s on 4 vCPUs (AMD EPYC).", "Together these used 14 vCPU-minutes."]}}